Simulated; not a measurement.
{"formula": "FeTi4(PO4)6", "space_group": "P-1", "property": "effective masses", "method": {"name": "r²SCAN+U without spin–orbit coupling or phonons, as the bare bands' conductivity masses, averaged over each edge's carriers at 300 K", "program": "The DFT code and BoltzTraP2 26.3.1"}, "notes": ["A carrier's mass is the harmonic mean over directions.", "The distance to the next band is the least at one k-point, among the states within 0.1 eV of the edge.", "A density-of-states mass is that of one band with both spins which would hold as many carriers.", "The moments are held in their order, which a real crystal may have lost at 300 K. Another order, even of nearly the same energy, can halve or double a heavy mass.", "Values are capped at 50 mₑ. A heavier mass is only rough, and the interpolation's noise can make it far too light.", "These masses can depend strongly on the U, and with the same U two codes differed by a quarter in one of our tests. Real carriers in such a crystal may hop as small polarons, which are left out.", "Coordinates of k are in the reciprocal axes of the conventional cell.", "The remaining notes are on the crystal's structure and ground state.", "The crystal's structure is within 0.1 Å of space group R-3.", "In our tests on oxides, the gap in r²SCAN with a U missed measured ones by 0.5 eV on average, and was about as often too wide as too narrow.", "r²SCAN+U can choose the wrong magnetic order, or give one to a crystal that really has none.", "With a U, an order of the d orbitals can distort a crystal far more than it really does."], "caution": "Some of these results are doubtful; see the notes after them.", "structure": {"cell": {"a": 8.478, "b": 8.512, "c": 8.514, "alpha": 60.6, "beta": 60.71, "gamma": 60.7}, "sites": [["Fe", "1a", 0, 0, 0], ["Ti", "2i", 0.1448, 0.146, 0.1466], ["Ti", "2i", 0.3673, 0.3676, 0.3679], ["P", "2i", 0.0315, 0.7528, 0.4555], ["P", "2i", 0.2469, 0.5437, 0.9687], ["P", "2i", 0.4547, 0.0302, 0.7532], ["O", "2i", 0.0109, 0.1837, 0.3823], ["O", "2i", 0.0508, 0.9202, 0.2642], ["O", "2i", 0.0824, 0.7373, 0.9459], ["O", "2i", 0.1325, 0.301, 0.506], ["O", "2i", 0.1821, 0.383, 0.0091], ["O", "2i", 0.2219, 0.591, 0.4419], ["O", "2i", 0.2604, 0.0499, 0.9186], ["O", "2i", 0.2994, 0.5036, 0.1338], ["O", "2i", 0.3844, 0.0118, 0.1806], ["O", "2i", 0.4104, 0.5562, 0.7797], ["O", "2i", 0.4422, 0.2204, 0.5913], ["O", "2i", 0.4948, 0.867, 0.6986]], "relaxed_in": "r²SCAN+U (U = 2.5 eV on Fe and 1.4 eV on Ti)", "starting_structure": "a calculated one from the Materials Project"}, "values": {"electron_mass_mₑ": 28, "electron_masses_by_direction_mₑ": {"at 32° from b": 25, "at 32° from the normal to the ab plane": 27, "at 30° from a": 34}, "electron_density_of_states_mass_mₑ": 16, "effective_density_of_conduction_states_at_300_K_per_cm3": 1.7e+21, "conduction_bottom_at": "near k = (0.13, 0, 0.2)", "distance_to_the_next_conduction_band_of_its_spin_eV": 0.0, "distance_to_the_conduction_bottom_of_the_other_spin_eV": 0.01, "hole_mass_mₑ": "over 50", "hole_masses_by_direction_mₑ": {"at 15° from b": "over 50", "at 38° from the normal to the ab plane": "over 50", "at 16° from the normal to the bc plane": "over 50"}, "hole_density_of_states_mass_mₑ": 15, "effective_density_of_valence_states_at_300_K_per_cm3": 1.5e+21, "valence_top_at": "zone-boundary point k = (0, 0, 0.5)", "distance_to_the_next_valence_band_of_its_spin_eV": 0.76, "distance_to_the_valence_top_of_the_other_spin_eV": 0.79}, "ground_state": {"method": "r²SCAN+U", "program": "dft", "energy_above_hull_meV_per_atom": 0, "magnetic_order": "ferromagnetic", "kind_of_order_is_decided_in_this_method": false}, "notes_on_the_results": {"notes": ["The valence band comes within 0.02 eV of its top at a point near k = (0.13, 0, 0.2) too.", "Holes, whose edge lies at the zone-boundary point k = (0, 0, 0.5): 170 mₑ at 15° from b, 520 at 38° from the normal to the ab plane and 1500 at 16° from the normal to the bc plane, with a harmonic mean of 360. Their band comes within 0.02 eV of that edge at a point near k = (0.13, 0, 0.2), where the gap counts as direct. Their density-of-states mass, that of one band with both spins which would hold as many carriers as all their valleys do, is 15.2 mₑ. At the edge's own wavevector, the next band of its spin lies 1.04 eV lower. Among the states within 0.1 eV of the edge, that vertical distance falls to about 0.76 eV. The other spin's edge lies about 0.79 eV lower.", "HSE06 puts the conduction bottom at Γ, so the electrons' masses may differ from these.", "HSE06 puts the valence top at Γ, so the holes' masses may differ from these.", "The remaining notes are on the crystal's structure and ground state.", "The crystal's relaxation began in space group R-3 with 35 atoms in the primitive cell, and didn't keep that symmetry.", "The magnetic order is undecided, since the lowest states are too close to rank with confidence. The spins lie 8.5 Å or more apart and hardly couple, so they would be paramagnetic at all but the lowest temperatures."], "on_the_method": {"known_error": "We have no test on magnets or on bands as narrow as its electrons' and holes', whose masses depend strongly on the functional and the U, and whose real carriers often hop as small polarons."}}, "run_times": {"this_property": ["r²SCAN+U single point with band energies, 5 runs (35 atoms, 144 k-points, spin-polarised): from 62 s (bands at 1 k-point) to 2.3 min (bands at 320 k-points) on 16 vCPUs (AMD EPYC), summing to 8.1 min.", "BoltzTraP2, band interpolation and Boltzmann transport (35 atoms, 17 bands, 332 irreducible k-points): 7 s on 4 vCPUs (AMD EPYC).", "Together these used 2.2 vCPU-hours."]}}